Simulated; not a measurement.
{"title": "Sn in place of Ga, by its depth in GaN(11-20)", "sort": "surface segregation", "process": "epitaxy on GaN from the vapour, or its doping, pretreatment or contamination", "equation": "Sn (deep) + Ga (shallow) → Sn (shallow) + Ga (deep)", "surface": "GaN(11-20): the unreconstructed a-plane. It is clean.", "series": [{"series": "surface segregation, as the dopant changes (its sublattice: cation sites; crystal: GaN; face: (11-20); cover: none)", "what_changes": "the dopant", "here": "Sn"}, {"series": "surface segregation, as the face changes (dopant: Sn; its sublattice: cation sites; crystal: GaN; cover: none)", "what_changes": "the face", "here": "(11-20)"}, {"series": "surface segregation, as the crystal changes (dopant: Sn; its sublattice: cation sites; face: (11-20); cover: none)", "what_changes": "the crystal", "here": "GaN"}], "method": {"slab": "The slab has 8 atomic layers, and was built at the bulk's r²SCAN+rVV10 lattice constants. Its lowest layer is held, as is the underside's ending of H. The top's reconstruction and cover were chosen, and weren't tested against others. The dopant was relaxed from the lattice's sites, and from those with four neighbours in the lattice also with one bond stretched. No other form, such as an interstitial, was searched for. For this record DFT relaxed all but the 32 held atoms of the slab's 144 (Ga₆₃SnN₆₄H₁₆), in a periodic cell of 11.01 by 10.35 Å at 90° (1.14 nm²) that is 25 Å high.", "dft": "Plane-wave PAW DFT in our DFT code, with a cutoff of 510 eV (around which the plane waves fade out), a 2×2 mesh of k-points shifted from Γ by 0.5 and 0.5 of a step, Gaussian smearing of 0.02 eV and a dipole correction. Structures were converged on r²SCAN+rVV10's own forces, to 0.03 eV/Å unless a doubt says otherwise, by our optimiser, in which a learned potential only chooses the next point. Each energy is then a single point with a search for lower electronic states, magnetic ones included. The values in HSE06-D3(BJ), rev-vdW-DF2 and RPBE are such single points on r²SCAN+rVV10's structures, and not those methods' own minima or saddles. RPBE has no dispersion term, so can put a state that dispersion binds, as it does a large adsorbed molecule, far too high. The values on a finer k-mesh are single points on the same structures.", "search": "Each slab was relaxed by DFT from the built lattice, with no search for rebuilt forms, so a lower form may exist.", "warnings": "The optimiser's points go through the program's interface for dynamics, which can warn of a trajectory's energy whenever the search jumps to an unrelated structure. A real change of electronic state at a given structure shows against its single point, and is then listed as a doubt."}, "known_errors": ["This sort of step missed our check against measurements. Against 6 measured segregation enthalpies on Si(001) and Ge(001), r²SCAN+rVV10 was off by 0.29 eV on average (53% of their mean size), and too low in 4. On the same structures the error was 0.30 eV (53%) in HSE06-D3(BJ), 0.26 eV (47%) in rev-vdW-DF2, 0.28 eV (51%) in RPBE. Of 9 differences over 0.3 eV between those cases, r²SCAN+rVV10 had the right sign in 8, and was off by 0.39 eV (72%) on average. The references are all one laboratory's, from growth that may not have reached equilibrium, and no compound was checked.", "On our structures, mostly of non-metals, VASP's single points repeated 133 of r²SCAN+rVV10's barriers to 0.008 eV on average (1% of their mean size), and 159 reaction energies to 0.012 eV (1%). A finer k-mesh moved such values by under 0.01 eV on average (under 1%), and by 0.17 eV at most.", "Segregation energies can depend more on the k-mesh than that average, where the dopant gives a carrier. A dopant can also give its carrier to the surface's own states, and its energy then needn't have levelled off by the deep reference's layer.", "Energies are electronic ones, extrapolated to no smearing, with no zero-point, thermal or entropy terms and no spin–orbit coupling. They hold for this slab and coverage, and the slab's size wasn't varied for this case."], "doubts": ["Some of these results are doubtful; see the notes after them."], "values": [{"quantity": "segregation energy to the top atomic layer", "definition": "The neutral slab's energy with the Sn atom there, less that with it in the fifth atomic layer, so it's negative where the shallower site is favoured. There is one Sn atom to 114 Å² of the face, so neither state is the dilute bulk's. A state whose carrier was spread out was also relaxed from the structure and moments of one in which it's trapped.", "eV": {"r²SCAN+rVV10": -2.03, "HSE06-D3(BJ)": -2.09, "rev-vdW-DF2": -1.76, "RPBE": -1.75, "r²SCAN+rVV10 on a finer k-mesh": -1.88}, "agreement": "The slab's 3 methods with dispersion agree on the sign, and span 0.33 eV, or 16% of r²SCAN+rVV10's value. RPBE, without dispersion, has the same sign as r²SCAN+rVV10."}, {"quantity": "segregation energy to the second atomic layer", "definition": "As for the value before, at this site.", "eV": {"r²SCAN+rVV10": -0.58, "HSE06-D3(BJ)": -0.66, "rev-vdW-DF2": -0.38, "RPBE": -0.39, "r²SCAN+rVV10 on a finer k-mesh": -0.44}, "agreement": "The slab's 3 methods with dispersion agree on the sign, and span 0.28 eV, or 48% of r²SCAN+rVV10's value. RPBE, without dispersion, has the same sign as r²SCAN+rVV10."}, {"quantity": "segregation energy to the third atomic layer", "definition": "As for the value before, at this site.", "eV": {"r²SCAN+rVV10": -0.42, "HSE06-D3(BJ)": -0.51, "rev-vdW-DF2": -0.21, "RPBE": -0.21, "r²SCAN+rVV10 on a finer k-mesh": -0.28}, "agreement": "The slab's 3 methods with dispersion agree on the sign, and span 0.30 eV, or 71% of r²SCAN+rVV10's value. RPBE, without dispersion, has the same sign as r²SCAN+rVV10."}, {"quantity": "segregation energy to the fourth atomic layer", "definition": "As for the value before, at this site.", "eV": {"r²SCAN+rVV10": -0.1, "HSE06-D3(BJ)": -0.17, "rev-vdW-DF2": 0.05, "RPBE": 0.05, "r²SCAN+rVV10 on a finer k-mesh": 0.03}, "agreement": "The slab's 3 methods with dispersion disagree on the sign, and span 0.22 eV. RPBE, without dispersion, has the opposite sign to r²SCAN+rVV10."}], "notes": ["HSE06-D3(BJ)'s values are less sure, since the program warned of the state “Sn in the fifth atomic layer” (gap may close)."], "states": {"about": "All of these are r²SCAN+rVV10's, unless a key names another method. An atom's number is its place in the cell, and a bonded neighbour is any atom within about 1.3 times the sum of the covalent radii, which at a saddle can be a mere contact. Atoms' moments are Hirshfeld's. A slab's gap and edges are those of the whole thin slab at its k-points, surface states and underside included, so they aren't the material's own. Those points omit Γ, so they can overstate even the slab's gap, and serve only to compare states. The dipole is the whole cell's, and is positive where its positive end is on top.", "each": [{"state": "Sn in the top atomic layer", "formula": "Ga₆₃SnN₆₄H₁₆", "forms_relaxed_by_dft": 1, "bonded_neighbours_Å": {"Sn10": "N12 2.04, N7 2.08, N24 2.17"}, "bader_charges_e": {"Sn10": 1.53}, "moments_muB": {"cell": 1.0, "Sn10": 0.52, "N7": 0.11, "N12": 0.11}, "gap_eV": {"r²SCAN+rVV10": 1.14, "HSE06-D3(BJ)": 1.71}, "band_edges_from_the_vacuum_eV": {"r²SCAN+rVV10": {"highest_filled": -5.43, "lowest_empty": -4.29}, "HSE06-D3(BJ)": {"highest_filled": -5.69, "lowest_empty": -3.98}}, "dipole_e_Å": 0.08, "positions_Å": "N7 4.53 4.52 18.45; Sn10 6.48 5.18 18.72; N12 6.42 7.20 18.43; N24 7.35 4.55 16.84"}, {"state": "Sn in the second atomic layer", "formula": "Ga₆₃SnN₆₄H₁₆", "forms_relaxed_by_dft": 2, "bonded_neighbours_Å": {"Sn22": "N4 2.01, N24 2.06, N20 2.06, N36 2.09"}, "bader_charges_e": {"Sn22": 2.02}, "moments_muB": {"cell": 1.0, "Ga5": 0.53}, "gap_eV": {"r²SCAN+rVV10": 0.73, "HSE06-D3(BJ)": 1.12}, "band_edges_from_the_vacuum_eV": {"r²SCAN+rVV10": {"highest_filled": -4.22, "lowest_empty": -3.49}, "HSE06-D3(BJ)": {"highest_filled": -4.23, "lowest_empty": -3.11}}, "dipole_e_Å": -0.12, "positions_Å": "N4 6.34 1.90 18.61; N20 9.24 1.95 16.85; Sn22 7.28 2.60 16.98; N24 7.35 4.65 16.84; N36 6.40 1.96 15.20"}, {"state": "Sn in the third atomic layer", "formula": "Ga₆₃SnN₆₄H₁₆", "forms_relaxed_by_dft": 2, "bonded_neighbours_Å": {"Sn42": "N24 2.03, N39 2.05, N44 2.06, N56 2.08"}, "bader_charges_e": {"Sn42": 2.02}, "moments_muB": {"cell": 1.0, "Ga10": 0.54}, "gap_eV": {"r²SCAN+rVV10": 0.73, "HSE06-D3(BJ)": 1.12}, "band_edges_from_the_vacuum_eV": {"r²SCAN+rVV10": {"highest_filled": -4.26, "lowest_empty": -3.54}, "HSE06-D3(BJ)": {"highest_filled": -4.28, "lowest_empty": -3.16}}, "dipole_e_Å": -0.25, "positions_Å": "N24 7.39 4.52 16.98; N39 4.49 4.53 15.24; Sn42 6.43 5.18 15.32; N44 6.43 7.24 15.24; N56 7.37 4.54 13.58"}, {"state": "Sn in the fourth atomic layer", "formula": "Ga₆₃SnN₆₄H₁₆", "forms_relaxed_by_dft": 3, "bonded_neighbours_Å": {"Sn54": "N36 2.03, N52 2.05, N56 2.05, N68 2.06"}, "bader_charges_e": {"Sn54": 2.04}, "moments_muB": {"cell": 1.0, "Ga10": 0.48}, "gap_eV": {"r²SCAN+rVV10": 0.46, "HSE06-D3(BJ)": 0.76}, "band_edges_from_the_vacuum_eV": {"r²SCAN+rVV10": {"highest_filled": -4.06, "lowest_empty": -3.61}, "HSE06-D3(BJ)": {"highest_filled": -4.02, "lowest_empty": -3.26}}, "dipole_e_Å": -0.38, "positions_Å": "N36 6.38 1.93 15.35; N52 9.27 1.94 13.65; Sn54 7.33 2.61 13.70; N56 7.33 4.66 13.65; N68 6.39 1.95 11.99"}, {"state": "Sn in the fifth atomic layer", "formula": "Ga₆₃SnN₆₄H₁₆", "forms_relaxed_by_dft": 3, "bonded_neighbours_Å": {"Sn74": "N56 2.05, N71 2.05, N88 2.06, N76 2.06"}, "bader_charges_e": {"Sn74": 2.0}, "moments_muB": {"cell": 0.99}, "gap_eV": {"r²SCAN+rVV10": 0.07, "HSE06-D3(BJ)": 0.17}, "band_edges_from_the_vacuum_eV": {"HSE06-D3(BJ)": {"highest_filled": -3.22, "lowest_empty": -3.05}}, "dipole_e_Å": -0.29, "positions_Å": "N56 7.38 4.52 13.76; N71 4.48 4.52 12.07; Sn74 6.42 5.19 12.08; N76 6.42 7.25 12.07; N88 7.37 4.53 10.38"}]}, "notes_on_the_results": {"doubts": ["In the deep reference the dopant's carrier is spread out, while with the dopant in some shallower sites it's trapped on one other atom. Those values include that trapping, which a hybrid tends to favour."]}, "run_times": ["r²SCAN+rVV10 relaxation in our DFT code, with the learned potential PET-MAD choosing the steps, 11 runs (144 atoms): 383 to 1,394 s each on 16 vCPUs (AMD EPYC, Intel Xeon).", "r²SCAN+rVV10 single point in our DFT code, with a search for lower electronic states, 11 runs (144 atoms): 197 to 684 s each on 16 vCPUs (AMD EPYC, AMD EPYC 9755, Intel Xeon, Intel Xeon 6975P-C).", "rev-vdW-DF2 single point in our DFT code, with a search for lower electronic states, 5 runs (144 atoms): 227 to 429 s each on 16 vCPUs (AMD EPYC 9755, Intel Xeon, Intel Xeon 6975P-C).", "RPBE single point in our DFT code, with a search for lower electronic states, 5 runs (144 atoms): 155 to 436 s each on 16 vCPUs (AMD EPYC, AMD EPYC 9755, Intel Xeon).", "HSE06-D3(BJ) single point in our DFT code, with a search for lower electronic states, 5 runs (144 atoms): 24 to 30 s each on one H100.", "r²SCAN+rVV10 single point in our DFT code, with a search for lower electronic states, 5 runs (144 atoms): 317 to 482 s each on 60 vCPUs (AMD EPYC)."]}